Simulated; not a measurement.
{"formula": "MgAu2F8", "space_group": "P2_1/c", "property": "point defect", "of": {"defect": "interstitial H"}, "method": {"name": "r²SCAN supercell at one k-point, searched from several starting structures in PBEsol, corrected for its size, and set against HSE06's band edges", "program": "VASP 6.6.1, with our DFT code for the band edges and the permittivity, and pydefect 0.10.1 for the correction"}, "notes": ["Charges from +1 to −1 were calculated, in a supercell of 88 atoms whose images lie 11.1 Å apart. There, at one mean-value k-point, away from Γ, VASP relaxed twelve defect structures with PBEsol, and then, with r²SCAN, the best at each charge that the defect held. A relaxation stops, often at its first step in the second functional, once it is predicted to gain under 4 meV more in the first or 8 meV in the second, and that gain is counted. One that runs out of steps may have up to 50 meV left. The size correction (after Kumagai and Oba) uses a static permittivity of 3.8 to 4.9 by axis.", "The band edges are HSE06's, by our DFT code, 4.2 eV apart. Aligned by the mean electrostatic potential, HSE06's valence-band top lies 1.04 eV below r²SCAN's, and its conduction-band bottom 0.67 eV above r²SCAN's, whose gap is 2.47 eV with the supercell's settings. These values leave out spin–orbit coupling, which narrows the ground state's gap by 0.14 eV. Unless it is said below, a deep level stays put while those edges move, so its depth changes by that edge's shift.", "Only its likeliest places were calculated, so a lower one may have been missed. Only the nearest neighbours are listed, so longer bonds may be left out.", "The remaining notes are on the crystal's structure and ground state.", "In our tests on compounds of Rh, Ir, Pd, Pt or Au with oxygen or a halogen, the gap in r²SCAN was typically 30 to 50% narrower than HSE06's, which may itself be too wide.", "With spin–orbit coupling a gap in r²SCAN is usually too narrow, so it needn't be nearer the real one than the gap without."], "caution": "Some of these results are doubtful; see the notes after them.", "values": {"stable_charges": null, "transition_levels": null, "formation_energy_with_fermi_level_at_valence_band_top_eV": null, "formation_energy_with_fermi_level_in_mid_gap_eV": null}, "structure": {"cell": {"a": 5.494, "b": 5.543, "c": 10.694, "beta": 109.55}, "sites": [["Mg", "2a", 0, 0, 0], ["Au", "4e", 0.3715, 0.206, 0.3363], ["F", "4e", 0.0739, 0.0986, 0.19], ["F", "4e", 0.1671, 0.2109, 0.4553], ["F", "4e", 0.3251, 0.6866, 0.521], ["F", "4e", 0.4287, 0.6974, 0.2788]], "relaxed_in": "r²SCAN", "starting_structure": "a measured one from the Crystallography Open Database"}, "ground_state": {"method": "r²SCAN", "program": "our DFT code", "energy_above_hull_meV_per_atom": 0, "magnetic_order": "none"}, "notes_on_the_results": {"notes": ["The defect's levels aren't settled, since at a charge of −1 a run didn't finish or didn't settle.", "The study goes on without counting those runs of the defect, so none of the numbers below is settled. As the Fermi level rises through the gap, the defect's charge goes from +1 to 0, then −1. (+1/0) lies 2.04 eV above the valence-band top and 2.14 eV below the conduction-band bottom. (0/−1) lies 3.95 eV above the valence-band top and 0.24 eV below the conduction-band bottom. A missing state could only deepen the donor level.", "At a charge of +1, it has 2 F at 1.15 to 1.18 Å. At a charge of 0, with one unpaired electron and 66% of the atoms' spin on one Au, it has 1 F at 0.99 Å. At a charge of −1, it has 1 F at 1.03 Å.", "Formation energy, not settled: 1.13 eV with the Fermi level in mid-gap (−0.91 eV at the valence-band top and 0.90 eV at the conduction-band bottom), under the conditions of growth that favour the defect most, with a chemical potential, counted from the element at 0 K, of −1.70 eV for H, in equilibrium with elemental Au, solid MgF₂ from the Materials Project and solid HF from our own calculations. Steam and other gaseous compounds are counted only as solids at 0 K, so in a crystal that hydrogen reduces easily the true energy is higher. Where the energy is below zero, the defect would form until it had moved the Fermi level. From H₂ gas at 1000 K and 1 bar, whatever else that would form, H⁺ costs −1.90 eV with the Fermi level at the valence-band top.", "At a charge of +1 the defect can capture an electron from the conduction-band bottom, which frees 2.14 eV. Its luminescence isn't settled, since its levels aren't, so these numbers are only for information. The atoms then move, by 4.4 amu^½ Å in mass-weighted distance, and give 1.00 eV to phonons, so the emission peaks at 1.14 eV. Of that relaxation, 0.23 eV is the correction for the cell's size, mostly for the ions' polarisation beyond it. The motion and its forces are only those within the cell. By the forces that set off that motion, the phonons' mean energy is 44 meV, and so the Huang–Rhys factor is 23. That makes the band 0.50 eV wide at half its height in the cold, and 0.60 eV at 300 K. The two states' parabolas cross 0.32 eV up, which is the classical barrier to capture without light. Any error in HSE06's gap passes into these energies.", "At a charge of −1 at least one starting structure didn't settle, or rearranged the whole cell, and is left out. In r²SCAN the lowest state at a charge of −1 came from the proton's own structure, and lies 0.34 eV below the best from the other starting structures. (0/−1) lies inside r²SCAN's own conduction band, and is in the gap only if it really stays put while that edge moves to HSE06's.", "The remaining notes are on the crystal's structure and ground state.", "Learned potentials relaxed some other structures of this formula and put them higher, and DFT didn't calculate them, so one may still be lower."], "on_the_method": {"known_error": "This sort of defect wasn't checked systematically, but donors' levels deeper than 0.1 eV were 0.4 eV from measured ones on average, and anion vacancies' 0.6 eV; formation energies were 0.5 eV off for Schottky and Frenkel pairs, nearly all in halides, and a like calculation of neutral oxygen vacancies was 0.8 eV off."}}, "run_times": {"this_property": ["Our DFT code, r²SCAN single point (22 atoms, 36 k-points): 12 s on 4 vCPUs (AMD EPYC).", "Our DFT code, HSE06 single point with band energies (22 atoms, 36 k-points, bands at 4 k-points): 2.1 min on 16 vCPUs (AMD EPYC).", "Our DFT code, r²SCAN single point with band energies (22 atoms, 72 k-points, bands at 4 k-points): 19 s on 4 vCPUs (AMD EPYC).", "Our DFT code, r²SCAN DFPT Γ-point phonons, permittivity and Born charges with their ground state (22 atoms, 48 k-points, further k-points of its own for the field's response): 86 s on 16 vCPUs (AMD EPYC).", "pydefect, finite-size charge corrections, 11 runs: 2 to 3 s each on 4 vCPUs (AMD EPYC), summing to 24 s.", "Its runs, timed or not, include those on the perfect crystal, and any on an element, but not those behind its hull of competing phases."]}}